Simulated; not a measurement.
{"formula": "Sc4Rh7Ge6", "space_group": "Im-3m", "property": "relaxed structure and formation energy", "method": {"name": "r²SCAN", "program": "dft", "known_error": "On alloys and other crystals with few anions or none in our tests, it missed measured formation enthalpies by 0.05 eV per atom and volumes by 1.5% on average. Its competing phases and elements may have used one too. Put on one zero, their energies agreed within 0.13 meV per atom in nine of ten, but about one magnetic run in fifty ended in another state."}, "notes": ["A learned potential took the relaxation's first steps, and DFT finished it. No distortion of lower symmetry was looked for, except any that an order of spins or orbitals brings, so the crystal may be unstable against one.", "The hull is built from a list of measured and predicted phases of these elements, in the same method. Most of those were relaxed by a learned potential and then loosely by DFT, which in a few left the potential's cell as it was.", "In our tests the cohesive energies of 22 transition metals missed by 0.4 eV per atom on average, and a compound carries its elements' errors in proportion.", "The states at the Fermi level are averaged over about 0.1 eV.", "A label such as Rh1 counts that element's sites, in the structure's order.", "The formation energy is relative to hcp Sc (ferromagnetic in r²SCAN, unlike the real metal; the moments lower it by about 40 meV per atom), fcc Rh and diamond Ge.", "Our list of phases has no other structure of this formula, so none was compared."], "structure": {"cell": {"a": 8.122}, "sites": [["Sc", "8c", 0.25, 0.25, 0.25], ["Rh", "2a", 0, 0, 0], ["Rh", "12d", 0.25, 0, 0.5], ["Ge", "12e", 0.3152, 0, 0]], "relaxed_in": "r²SCAN", "before_relaxation": {"source": "a calculated one from the Materials Project", "space_group": "Im-3m", "cell": {"a": 8.131}, "sites": [["Sc", "8c", 0.25, 0.25, 0.25], ["Rh", "2a", 0, 0, 0], ["Rh", "12d", 0.25, 0, 0.5], ["Ge", "12e", 0.3151, 0, 0]]}}, "values": {"formation_energy_eV_per_atom": -0.982, "energy_above_hull_meV_per_atom": 0, "cohesive_energy_eV_per_atom": 5.54, "band_gap_eV": 0.0, "states_at_fermi_level_per_eV_per_atom": 0.44, "unenhanced_sommerfeld_coefficient_mJ_per_K2_per_mol_of_atoms": 1.05, "density_g_per_cm3": 8.28, "volume_Å3_per_atom": 15.76, "magnetic_order": "none", "dimensions_of_bonding": 3, "is_polar": false, "nearest_neighbours_Å": {"Rh–Ge": 2.53, "Sc–Rh": 2.87}, "neighbours": {"Sc": "6 Rh at 2.87 Å and 6 Ge at 2.92 Å [distorted cuboctahedron]", "Rh1": "6 Ge at 2.56 Å [octahedron]", "Rh2": "4 Ge at 2.53 Å, 4 Rh at 2.87 Å and 4 Sc at 2.87 Å [cuboctahedron]", "Ge": "5 Rh (4 at 2.53 and 1 at 2.56 Å) and 4 Sc at 2.92 Å"}, "shortest_distances_of_other_pairs_Å": {"Ge–Ge": 3.0}, "lowest_mixture_of_other_formulas": [{"formula": "ScRhGe", "space_group": "P-62m", "share_of_atoms": 0.529, "formation_energy_eV_per_atom": -1.055, "structure_is_from": "the Materials Project"}, {"formula": "ScRh3Ge2", "space_group": "P6_3/mmc", "share_of_atoms": 0.353, "formation_energy_eV_per_atom": -0.837, "structure_is_from": "Alexandria"}, {"formula": "RhGe", "space_group": "Pnma", "share_of_atoms": 0.118, "formation_energy_eV_per_atom": -0.558, "structure_is_from": "the Materials Project"}], "energy_above_that_mixture_meV_per_atom": -62}, "measured": ["Measured: density 8.269 g/cm³ (U4Re7Si6 type, 293 K)."], "notes_on_the_results": {"notes": ["The relaxed crystal is itself among the listed phases, one from the Materials Project, and the Materials Project or the COD lists a sample in its space group.", "No lower state came from starting with parallel spins."]}, "run_times": {"relaxation_and_ground_state": ["r²SCAN single point, 5 runs (17 atoms): from 7 s (5×5×5 k-mesh, light settings) to 16 s (32 k-points, spin-polarised) on 4 vCPUs, summing to 60 s.", "r²SCAN relaxation (17 atoms, 6×6×6 k-mesh, 4 steps): 7 s on 16 vCPUs (AMD EPYC).", "r²SCAN single point with band energies (17 atoms, 6×6×6 k-mesh, bands at 50 k-points): 10 s on 16 vCPUs (AMD EPYC).", "Together these used 8.5 vCPU-minutes."]}}